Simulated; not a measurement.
{"formula": "MgPd6Sb", "space_group": "P4/mmm", "property": "plasma frequency and Fermi velocity", "method": {"name": "r²SCAN", "program": "The DFT code and BoltzTraP2 26.3.1", "known_error": "In our tests on 28 metals, its plasma frequencies missed the measured ones by 13% in the median and were mostly too high, most of all in the magnets Fe and FeSn, at 1.7 and 2.6 times the measured."}, "notes": ["BoltzTraP2 interpolated the bands from 392 irreducible k-points. The sums over the Fermi surface are at 300 K, without spin–orbit coupling. The plasma frequency is Drude's, unscreened. All electrons are taken to have one mean free path λ, which isn't calculated. Correlations that make electrons heavier are left out."], "values": {"plasma_frequency_eV": 3.83, "rms_fermi_velocity_1e5_m_per_s": 3.97, "resistivity_times_mean_free_path_1e-16_ohm_m2": 16.1, "lowest_plasma_frequency_eV": 3.78, "highest_plasma_frequency_eV": 3.85, "resistivity_times_mean_free_path_along_best_axis_1e-16_ohm_m2": 15.7, "resistivity_times_mean_free_path_along_worst_axis_1e-16_ohm_m2": 17.0}, "structure": {"cell": {"a": 5.577, "c": 4.031}, "sites": [["Mg", "1a", 0, 0, 0], ["Pd", "2f", 0, 0.5, 0], ["Pd", "4k", 0.2486, 0.2486, 0.5], ["Sb", "1c", 0.5, 0.5, 0]], "relaxed_in": "r²SCAN", "starting_structure": "a calculated one from the Alexandria database"}, "ground_state": {"method": "r²SCAN", "program": "dft", "energy_above_hull_meV_per_atom": 2, "magnetic_order": "none"}, "notes_on_the_results": {"notes": ["The plasma frequency is 3.85 eV in the ab plane and 3.78 along c, with a root mean square of 3.83. On their own k-mesh, these sums have 0.56 states per eV and atom at the Fermi level.", "The resistivity times λ is 15.7 × 10⁻¹⁶ Ω m² in the ab plane and 17.0 along c, with a harmonic mean of 16.1."]}, "run_times": {"this_property": ["r²SCAN single point with band energies, 2 runs (8 atoms, 350 k-points): 16 s (bands at 165 k-points) and 18 s (bands at 70 k-points) on 4 vCPUs (AMD EPYC).", "r²SCAN single point with band energies, 3 runs (8 atoms, 350 k-points): from 10 s (bands at 392 k-points) to 15 s (bands at 320 k-points) on 16 vCPUs (AMD EPYC), summing to 37 s.", "BoltzTraP2, band interpolation and Boltzmann transport, 3 runs (8 atoms, 7 bands): from 5 s (70 irreducible k-points) to 9 s (165 irreducible k-points) on 4 vCPUs (AMD EPYC), summing to 22 s.", "Together these used 14 vCPU-minutes."]}}